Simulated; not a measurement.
{"film": "amorphous In₂O₃", "defect": "an oxygen vacancy", "method": "Plane-wave PAW DFT in our DFT code, at the one k-point (¼, ¼, ¼) and at the film's own fixed lattice. r²SCAN found the structures, with the middle of a smooth cutoff at 330 eV in the searches and then at 540 eV. HSE06, DD-PBE0 and HISS are single points at those structures, at 510 eV. DD-PBE0 has 1/ε∞ = 0.243 of exact exchange, by the film's calculated ε∞, and HISS is a double range-separated hybrid. An even number of electrons was relaxed without spin, and then tested for a lower magnetic state in r²SCAN, but in the hybrids only at saddles with a narrow gap. \"HSE06, relaxed\" is no single point, but has each structure converged again in HSE06. At each charge DFT relaxed starting structures about the site, and for a full shell that stayed there a learned potential proposed more. The lowest form at the site was taken, which needn't be the lowest in the cell. Where hops were searched, it then settled, step by step, into any lower minimum that it reaches with its electrons kept, either over less than 0.2 eV or, if that minimum is no hop away, by a way no higher than its lowest hop. Values are for the settled form unless they say otherwise. A vacancy lies at that O site of the perfect film which is left over when all O are matched to those by the least movement, so it can move while trapped electrons stay on some of the same metals. An ionised one often settles at another site, and its main level then includes that move. Annealing, which wasn't done, would let an ionised one find lower sites and the glass close up further about it, and so raise its levels. A formation energy has the Fermi level at the conduction edge, counts O from ½O₂ and H from ½H₂ at rest, and has Kumagai and Oba's correction for a charge's images. A level (q/q′) is the Fermi level at which those charges tie. Levels are counted from the same method's conduction edge in the perfect cell, with its atoms at rest, so a negative one is in the gap and a positive one in the band. A hop moves an O or H by over 1.5 Å to another site, or changes what an H is bonded to. It keeps any trapped electrons at every minimum and saddle on its way, and in r²SCAN has a barrier back of at least 0.15 eV. Its barrier is r²SCAN's highest saddle over the start, with no zero-point energy or correction for images. Where it has several, those within 0.1 eV of that one were tested too, and some lower ones, as where its prefactor is large. Its rate adds the waiting time over any of them that lengthens the wait by a quarter or more in some method. An untested one may still be the slowest. A rate is along that one way, and counts no time in any minimum but the start. A hop's end may fall further. A single hop may be undone, so these aren't the activation energies of diffusion. Rates are from harmonic transition-state theory with quantum modes and no thermal expansion, times Skodje and Truhlar's tunnelling factor for a parabolic barrier. A prefactor is one saddle's rate divided by exp(−barrier/kT), so it includes the zero-point energy, which the barrier leaves out. Every method's rate has r²SCAN's prefactor, in which any other mode within 15 cm⁻¹ of zero counts as 15. A site that has no such form, as one that traps nothing, has no value. A hop is a site's lowest of its sort in r²SCAN, even where the defect would sooner ionise. A site has no value where none of that sort was converged, and may have none where its search suggests a lower one, so those that have one needn't be typical. Nor has it one in a method in which the hop is shallow, with a filled level at its start or a counted saddle over the conduction edge or within 0.3 eV of it. Two sites of a cell that give the same values, as where they lead to one form, count once. Each quantity is over the sites that have it in all the methods shown, and a method that lacks over a fifth of its sites isn't shown. Sites are grouped by the metals about the vacant site, the hydroxyl's O or the hydride, and for a level about the O that was taken out.", "film's_making": "The film is modelled by 7 cubic, periodic and stoichiometric cells of 180 atoms, with no surface and no hydrogen of their own. A learned potential cooled each from a melt, at 30 K/ps from 1,900 to 700 K, at no pressure. Most compositions were cooled more slowly, but those like this one then tend to crystallise. 5 more of this film's cells were dropped for beginning to crystallise. r²SCAN relaxed the cells to zero pressure, though a cube keeps a shear stress of about 1 GPa, and aged them: it put a vacancy (neutral, and +2) or a proton at each O, or a hydride beside each metal atom, relaxed, undid that and relaxed again, and kept any form that was over 0.04 eV lower with no O–O or metal–metal bond. A wider search can still find lower ones. A sputtered or ALD film isn't made so, and its structure may differ.", "known_errors": {"levels": "At 34 sites r²SCAN's search was repeated with twice the effort and another seed. Of their 60 forms, 49 kept their energy within 0.05 eV. Seven came out lower, by up to 0.4 eV (about 30% of r²SCAN's gap), and four higher, by up to 0.75. Forms in five compositions were relaxed again in cells eight times as large, in r²SCAN at the lower cutoff and with no new search. Some bare vacancies then gave their electrons to the band, and fell by 0.4 to 1.5 eV (30% of r²SCAN's gap or more), so the small cell can hold forms that a film wouldn't. They were all three neutral ones whose filled level lay within 0.3 eV of the conduction edge, three of 13 from there to 0.7, and seven of nine at +1 within 0.6, but none of 13 deeper forms. With electrons kept at the defect, 39 levels moved by 0.05 eV (root mean square; 4% of that gap), and 81 formation energies by 0.06, but 20 others, in which more than five atoms move over 0.5 Å, by 0.18 (15%). At the same structures, 16 r²SCAN levels differed in VASP by 0.04 eV, and 40 formation energies by 0.07 (root mean squares; 3 and 5% of the gap). From each method's conduction edge, 29 levels lay on average 0.57 eV higher in r²SCAN than in the RPA with G₀W₀'s edge, and 0.40 higher in HSE06 (19 and 14% of G₀W₀'s gap). DD-PBE0's and HISS's differed from the RPA's by 2 and 5% of it (root mean squares), though their gaps are 17% wider. Where the ionised vacancy barely stays at its site, how far it settles depends on the search. ", "hops": "At 34 sites r²SCAN's search was repeated with twice the effort and another seed. Of their 50 lowest barriers, 37 stayed within 0.05 eV. The rest moved by a median of 24%, and three several-fold, mostly as the defect began in another form. At the full cutoff and with opposite finite differences, 12 hops' r²SCAN prefactors moved by 0.08 of a decade (root mean square; 20%), but the harmonic approximation itself wasn't tested. Converged again in cells eight times as large, in r²SCAN at the lower cutoff, 61 barriers moved by 0.10 eV (root mean square; 12% of their mean), and most where the defect rearranges the film widely. Nine more had saddles whose filled level lay over r²SCAN's conduction edge or within 0.3 eV of it, and at least four of those ionised. Even with their electrons kept at the defect, the nine fell by 25% on average (17% in HSE06 at those structures), and two by over 75%. At the same structures, 31 r²SCAN barriers differed in VASP by 0.05 eV (root mean square; 6%). Against the RPA at the same structures, 36 barriers of defects with H were on average 12% lower in r²SCAN, and 7 to 8% in HSE06 and DD-PBE0, while HISS's scattered by 12%. For 24 of bare vacancies, the root mean square difference was 5% in HSE06 and DD-PBE0, 10% in r²SCAN and 14% in HISS. "}, "lab_check": {"levels": "We found no measured thermodynamic level or formation energy of this defect in an amorphous film, so those and their trends with composition are unchecked. In crystalline ZnO, each method makes the vacancy deep, with no stable +1 charge, as is observed. Its filled level's depth there was 32% (1.0 eV) less than its absorption peak's energy in HSE06, which misses our bar of 0.8 eV, and 9 to 11% less in DD-PBE0 and HISS. With no bar set, 53 neutral vacancies' filled levels in amorphous InGaZnO₄ were compared with the mean optical depths of states in two sorts of transistor, which were put down to vacancies only by comparison with DFT. On average HSE06's were 17 and 31% too shallow, DD-PBE0's 36 and 13% too deep, and HISS's within 15%. HSE06's gap of amorphous InGaZnO₄ is 21% under measured ones, and DD-PBE0's and HISS's are 8 to 9% over.", "hops": "We found no measured barrier or rate that is known to be this defect's, so these values are unchecked. Models of films' anneals and transistors' drift that were built on like calculations have missed their tests against measurements."}, "density_g/cm³": 6.77, "sites": "28 in 7 cells, each chosen at random, apart from its cell's others", "of_which_are_in_a_lower_form_of_their_cell,_to_which_the_defect_led,_and_needn't_be_typical": 1, "mean_gap_eV": {"r²SCAN": 1.04, "HSE06": 1.99, "DD-PBE0": 2.61, "HISS": 2.92, "HSE06, relaxed": 2.07}, "sites_that_trap_no_further_electrons_in_r²SCAN,_which_alone_searched_them": 7, "other_sites_by_their_stable_charge_at_the_conduction_edge,_before_any_hop": {"r²SCAN": {"+2": 21}, "HSE06": {"+2": 21}, "DD-PBE0": {"+2": 16, "0": 5}, "HISS": {"+2": 16, "0": 5}, "HSE06, relaxed": {"+2": 14, "0": 1}}, "sites_whose_lowest_way_out_found_in_r²SCAN_is_to_ionise,_by_charge": {"0": 21}, "the level (+2/0) from the conduction edge, in eV": {"sites": 21, "mean": {"r²SCAN": 0.69, "HSE06": 0.58, "DD-PBE0": 0.3, "HISS": 0.31}, "standard_deviation": {"r²SCAN": 0.32, "HSE06": 0.32, "DD-PBE0": 0.32, "HISS": 0.35}, "least": {"r²SCAN": 0.09, "HSE06": 0.0, "DD-PBE0": -0.28, "HISS": -0.25}, "most": {"r²SCAN": 1.5, "HSE06": 1.33, "DD-PBE0": 1.06, "HISS": 1.11}, "HSE06's_mean_by_the_metals": {"In3": "0.50 at 8 sites", "In4": "0.62 at 13 sites"}, "note": "It leaves out the 7 at which r²SCAN traps nothing, which probably lowers it. At 1 of the film's sites the form at charge 0 lies over 1 eV above another trap that its search found, and such sites raise the mean. At 15 of those 21 sites it rests on a form that is shallow in r²SCAN, with a filled level over the conduction edge or within 0.3 eV of it, and half or more of such forms ionised in a larger cell."}, "the level (+2/0) from the conduction edge once each charge has made the most downhill of its lowest few hops, if any, in eV": {"sites": 21, "mean": {"r²SCAN": 0.91, "HSE06": 0.8, "DD-PBE0": 0.53, "HISS": 0.54}, "standard_deviation": {"r²SCAN": 0.23, "HSE06": 0.22, "DD-PBE0": 0.22, "HISS": 0.24}, "least": {"r²SCAN": 0.58, "HSE06": 0.46, "DD-PBE0": 0.18, "HISS": 0.15}, "most": {"r²SCAN": 1.5, "HSE06": 1.33, "DD-PBE0": 1.06, "HISS": 1.11}, "HSE06's_mean_by_the_metals": {"In3": "0.78 at 8 sites", "In4": "0.81 at 13 sites"}, "note": "It leaves out the 7 at which r²SCAN traps nothing, which probably lowers it. At 1 of the film's sites the form at charge 0 lies over 1 eV above another trap that its search found, and such sites raise the mean. At 15 of those 21 sites it rests on a form that is shallow in r²SCAN, with a filled level over the conduction edge or within 0.3 eV of it, and half or more of such forms ionised in a larger cell."}, "the level (+2/0) from the conduction edge with both charges at the chosen site, before any settling elsewhere, in eV": {"sites": 20, "mean": {"r²SCAN": 0.56, "HSE06": 0.45, "DD-PBE0": 0.18, "HISS": 0.18}, "standard_deviation": {"r²SCAN": 0.3, "HSE06": 0.3, "DD-PBE0": 0.3, "HISS": 0.33}, "least": {"r²SCAN": 0.09, "HSE06": 0.0, "DD-PBE0": -0.28, "HISS": -0.25}, "most": {"r²SCAN": 1.5, "HSE06": 1.33, "DD-PBE0": 1.06, "HISS": 1.11}, "HSE06's_mean_by_the_metals": {"In3": "0.49 at 8 sites", "In4": "0.43 at 12 sites"}, "note": "It leaves out the 7 at which r²SCAN traps nothing, which probably lowers it. At 1 of the film's sites the form at charge 0 lies over 1 eV above another trap that its search found, and such sites raise the mean. At 14 of those 20 sites it rests on a form that is shallow in r²SCAN, with a filled level over the conduction edge or within 0.3 eV of it, and half or more of such forms ionised in a larger cell."}, "the formation energy at charge +2, in eV": {"sites": 27, "mean": {"r²SCAN": 1.82, "HSE06": 1.85, "DD-PBE0": 2.41, "HISS": 2.89, "HSE06, relaxed": 1.91}, "standard_deviation": {"r²SCAN": 0.62, "HSE06": 0.64, "DD-PBE0": 0.64, "HISS": 0.69, "HSE06, relaxed": 0.62}, "least": {"r²SCAN": 0.83, "HSE06": 0.99, "DD-PBE0": 1.55, "HISS": 1.98, "HSE06, relaxed": 1.07}, "most": {"r²SCAN": 3.16, "HSE06": 3.09, "DD-PBE0": 3.66, "HISS": 4.21, "HSE06, relaxed": 3.15}, "HSE06's_mean_by_the_metals": {"In3": "1.75 at 15 sites", "In4": "1.97 at 12 sites"}}, "the formation energy at charge 0, in eV": {"sites": 21, "mean": {"r²SCAN": 3.42, "HSE06": 3.22, "DD-PBE0": 3.24, "HISS": 3.73}, "standard_deviation": {"r²SCAN": 0.34, "HSE06": 0.34, "DD-PBE0": 0.33, "HISS": 0.39}, "least": {"r²SCAN": 2.71, "HSE06": 2.55, "DD-PBE0": 2.55, "HISS": 2.92}, "most": {"r²SCAN": 3.92, "HSE06": 3.79, "DD-PBE0": 3.79, "HISS": 4.55}, "HSE06's_mean_by_the_metals": {"In3": "3.09 at 8 sites", "In4": "3.30 at 13 sites"}, "note": "At 1 of the film's sites the form at charge 0 lies over 1 eV above another trap that its search found, and such sites raise the mean. At 15 of those 21 sites it rests on a form that is shallow in r²SCAN, with a filled level over the conduction edge or within 0.3 eV of it, and half or more of such forms ionised in a larger cell."}, "the trapped electrons' Kohn–Sham level, where it's the highest filled one, at charge 0, from the conduction edge, in eV": {"sites": 21, "mean": {"r²SCAN": -0.23, "HSE06": -0.65, "DD-PBE0": -1.23, "HISS": -1.06}, "standard_deviation": {"r²SCAN": 0.24, "HSE06": 0.32, "DD-PBE0": 0.34, "HISS": 0.43}, "least": {"r²SCAN": -0.84, "HSE06": -1.41, "DD-PBE0": -2.02, "HISS": -2.02}, "most": {"r²SCAN": 0.21, "HSE06": -0.03, "DD-PBE0": -0.56, "HISS": -0.19}, "HSE06's_mean_by_the_metals": {"In3": "-0.74 at 8 sites", "In4": "-0.59 at 13 sites"}, "note": "It leaves out any site whose level is buried in the valence band in one of these methods, and so may be too shallow. At 15 of those 21 sites it rests on a form that is shallow in r²SCAN, with a filled level over the conduction edge or within 0.3 eV of it, and half or more of such forms ionised in a larger cell."}, "the barrier of the lowest hop found at charge +2 (the vacancy moves), in eV": {"sites": 25, "mean": {"r²SCAN": 0.56, "HSE06": 0.59, "DD-PBE0": 0.59, "HISS": 0.64, "HSE06, relaxed": 0.58}, "standard_deviation": {"r²SCAN": 0.27, "HSE06": 0.3, "DD-PBE0": 0.3, "HISS": 0.34, "HSE06, relaxed": 0.3}, "least": {"r²SCAN": 0.18, "HSE06": 0.15, "DD-PBE0": 0.15, "HISS": 0.12, "HSE06, relaxed": 0.12}, "most": {"r²SCAN": 1.41, "HSE06": 1.42, "DD-PBE0": 1.43, "HISS": 1.53, "HSE06, relaxed": 1.4}, "HSE06's_mean_by_the_metals": {"In3": "0.64 at 14 sites", "In4": "0.52 at 11 sites"}}, "log10 of the rate per second of the lowest hop found at charge +2 (the vacancy moves), at 100 °C": {"sites": 25, "mean": {"r²SCAN": 5.3, "HSE06": 4.9, "DD-PBE0": 4.9, "HISS": 4.1, "HSE06, relaxed": 4.9}, "standard_deviation": {"r²SCAN": 3.6, "HSE06": 3.9, "DD-PBE0": 3.9, "HISS": 4.5, "HSE06, relaxed": 4.0}}, "log10 of the rate per second of the lowest hop found at charge +2 (the vacancy moves), at 250 °C": {"sites": 25, "mean": {"r²SCAN": 7.4, "HSE06": 7.1, "DD-PBE0": 7.1, "HISS": 6.6, "HSE06, relaxed": 7.2}, "standard_deviation": {"r²SCAN": 2.6, "HSE06": 2.8, "DD-PBE0": 2.8, "HISS": 3.2, "HSE06, relaxed": 2.8}}, "log10 of the rate per second of the lowest hop found at charge +2 (the vacancy moves), at 400 °C": {"sites": 25, "mean": {"r²SCAN": 8.6, "HSE06": 8.4, "DD-PBE0": 8.4, "HISS": 8.0, "HSE06, relaxed": 8.4}, "standard_deviation": {"r²SCAN": 2.0, "HSE06": 2.2, "DD-PBE0": 2.2, "HISS": 2.5, "HSE06, relaxed": 2.2}}, "the barrier of the lowest hop found at charge 0 (the vacancy moves), in eV": {"sites": 4, "mean": {"DD-PBE0": 1.73}, "standard_deviation": {"DD-PBE0": 0.8}, "least": {"DD-PBE0": 0.99}, "most": {"DD-PBE0": 2.77}, "note": "In r²SCAN the defect would probably ionise first at 4 of them, and the hop is shallow at 4 of them, where a larger cell would probably lower its barrier."}, "log10 of the rate per second of the lowest hop found at charge 0 (the vacancy moves), at 100 °C": {"sites": 4, "mean": {"DD-PBE0": -10.1}, "standard_deviation": {"DD-PBE0": 10.2}}, "log10 of the rate per second of the lowest hop found at charge 0 (the vacancy moves), at 250 °C": {"sites": 4, "mean": {"DD-PBE0": -3.4}, "standard_deviation": {"DD-PBE0": 7.1}}, "log10 of the rate per second of the lowest hop found at charge 0 (the vacancy moves), at 400 °C": {"sites": 4, "mean": {"DD-PBE0": 0.3}, "standard_deviation": {"DD-PBE0": 5.4}}}